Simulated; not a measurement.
{"formula": "Cd(XeF2)(BF4)2", "space_group": "P2_1/c", "property": "Bader charges", "method": {"name": "r²SCAN+rVV10, with Bader's analysis of the density", "program": "our DFT code", "known_error": "In our tests on over 100 crystals, our DFT code's and VASP's mean charges of an element differed by 0.01 e in the median, and by about 0.3 e at most, in perchlorates, where our DFT code's match a calculation with all the electrons."}, "notes": ["Sites are numbered by element in the order of the structure's list, and are given only where an element's atoms differ by 0.05 e or more.", "A Bader charge is not an oxidation state: in a salt it's usually smaller, and in an alloy it also counts how the atoms share the space.", "Our own script averages the atoms' charges, and gives any maximum of the density on a bond between two like atoms of a non-metal or metalloid to those atoms.", "The values leave out spin–orbit coupling.", "The remaining notes are on the crystal's structure and ground state.", "The gap of a halide in r²SCAN+rVV10 is typically 25 to 35% too narrow, by our tests.", "With spin–orbit coupling a gap in r²SCAN+rVV10 is usually too narrow, so it needn't be nearer the real one than the gap without."], "caution": "The crystal's structure or ground state is in some doubt; see the notes after the results.", "values": {"mean_charges_e": {"Cd": 1.62, "B": 2.52, "Xe": 1.27, "F": -0.79}, "charges_of_unlike_sites_e": {"F1": -0.84, "F2": -0.84, "F3": -0.84, "F4": -0.84, "F5": -0.84, "F6": -0.84, "F7": -0.83, "F8": -0.86, "F9": -0.63, "F10": -0.58}, "mean_basin_volumes_Å3": {"Cd": 13.2, "B": 1.0, "Xe": 32.4, "F": 14.1}}, "structure": {"cell": {"a": 10.478, "b": 9.035, "c": 8.573, "beta": 110.16}, "sites": [["Cd", "4e", 0.1375, 0.0358, 0.3445], ["B", "4e", 0.0776, 0.7209, 0.5233], ["B", "4e", 0.2102, 0.0996, 0.7865], ["Xe", "4e", 0.4517, 0.7083, 0.8484], ["F", "4e", 0.0334, 0.6701, 0.1106], ["F", "4e", 0.0353, 0.1534, 0.0915], ["F", "4e", 0.0725, 0.0817, 0.7714], ["F", "4e", 0.1567, 0.6154, 0.6339], ["F", "4e", 0.1586, 0.7087, 0.9455], ["F", "4e", 0.2208, 0.0916, 0.626], ["F", "4e", 0.2503, 0.244, 0.8508], ["F", "4e", 0.2915, 0.5037, 0.3887], ["F", "4e", 0.3582, 0.5324, 0.922], ["F", "4e", 0.4604, 0.1252, 0.2226]], "relaxed_in": "r²SCAN+rVV10", "starting_structure": "a measured one from the Crystallography Open Database"}, "ground_state": {"method": "r²SCAN+rVV10", "program": "our DFT code", "energy_above_hull_meV_per_atom": 3, "magnetic_order": "none"}, "notes_on_the_results": {"notes": ["The remaining notes are on the crystal's structure and ground state.", "The ground state's band edges weren't searched for again with spin–orbit coupling, so its gap with that may be too wide."]}, "run_times": {"this_property": ["Our DFT code, r²SCAN+rVV10 single point with Bader charges (56 atoms, 48 k-points): 73 s on 16 vCPUs (AMD EPYC)."]}}